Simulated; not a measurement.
{"formula": "Zr5Rh6Zn", "space_group": "Immm", "property": "optical response and colour of a metal", "method": {"name": "r²SCAN", "program": "dft", "known_error": "In our tests on 21 metals, its reflectance near 633 nm missed the measured one by 4 percentage points in the median, but by 19 to 28 in copper, TiN and AuAl₂, and in an earlier test by 38 in VN."}, "notes": ["The spectrum is that of independent particles, without local fields or spin–orbit coupling. The free electrons' damping isn't calculated, but taken as 0.1 eV. The transitions between bands are smeared by 0.1 eV, and their lifetimes, which would smooth peaks and dips, are left out.", "A reflectance is a flat surface's at normal incidence, and the colour is that of its mirror reflection in daylight. They and ε are means over polarisations. The film is free-standing and has that mean ε, and the sunlight is AM1.5G. The sphere is far smaller than the wavelength, and a value for a range is a mean over photon energy. The dip is the lowest clear local minimum from 390 to 750 nm, and its place is only rough.", "The lowest plasmon is taken as the first energy at which ε₁ rises through zero with an ε₂ under 2, or under 5 if that zero is sharp. The strongest peak of energy loss can lie far higher. Over 8 eV ε₁ often grazes zero, so the plasmon can be many eV wide, and another zero could have counted. Its energy hasn't been tested against measurement."], "values": {"unscreened_plasma_energy_of_free_electrons_eV": 3.78, "least_unscreened_plasma_energy_over_polarisations_eV": 2.94, "polarisation_of_plasmon_and_onset": "along a", "lowest_plasmon_eV": 12.79, "interband_onset_eV": null, "reflectance_percent": {"450 nm": 42, "550 nm": 40, "633 nm": 42, "650 nm": 44}, "permittivity_at_633_nm": {"ε1": 1.6, "ε2": 12}, "dip_in_reflectance": {"wavelength_nm": 560, "reflectance_percent": 40}, "interband_ε2": {"0.5 eV": 96, "0.75 eV": 40, "1 eV": 23, "1.25 eV": 19, "1.5 eV": 17, "2 eV": 12, "3 eV": 16, "5 eV": 14}, "colour_CIELAB": {"L*": 70, "a*": 1, "b*": -1, "C*": 2}, "sunlight_absorbed_by_an_opaque_piece_percent": 44, "daylight_through_a_10_nm_film_percent": 34, "width_of_hyperbolic_range_eV": 0.0, "absorption_of_a_small_sphere_in_water_um2_per_um3": {"400 to 700 nm": 13, "700 to 1350 nm": 7.3}, "mean_interband_ε2_from_800_to_2500_nm": 33}, "structure": {"cell": {"a": 4.646, "b": 6.274, "c": 13.981}, "sites": [["Zr", "2a", 0, 0, 0], ["Zr", "4i", 0, 0, 0.3437], ["Zr", "4j", 0.5, 0, 0.1694], ["Rh", "4h", 0, 0.2574, 0.5], ["Rh", "8l", 0, 0.2477, 0.1662], ["Zn", "2d", 0.5, 0, 0.5]], "relaxed_in": "r²SCAN", "starting_structure": "a calculated one from the Alexandria database"}, "ground_state": {"method": "r²SCAN", "program": "dft", "energy_above_hull_meV_per_atom": 76, "magnetic_order": "none"}, "notes_on_the_results": {"notes": ["The free electrons' plasma energy is 3.78 eV (4.5 along a, 2.9 along b and 3.8 along c). The plasmon is given for light polarised along a, where the crystal conducts best. That polarisation's ε₁ first rises through zero at 1.85 eV, but with an ε₂ of 9.8 that is too damped to count as a plasmon. The lowest zero that is sharp, or has little loss, is the plasmon at 12.79 eV.", "Up to 8 eV, the mean ε₂ of the transitions between bands has a local peak of 20 at 4.0 eV. For light polarised along a, the ε₂ of the transitions between bands is already over 1 at 0.3 eV, the lowest energy that is looked at, so no onset is given. A clear window, in which it stays under 1 just above the plasmon, is looked for only where the plasmon lies under 5 eV.", "At 633 nm, by axis, ε is 2.2 + 9.3i along a, 1.0 + 16i along b and 1.6 + 11i along c. Depending on the polarisation, it reflects 37% along a, 49% along b and 41% along c, a contrast of 12 points.", "Between 0.5 and 5 eV, a small sphere of it in water absorbs with its most prominent peak at 1.88 eV, where its cross-section for each volume is 15 μm² per μm³ and ε is 0.67 + 9.6i for the polarisation that absorbs most. By 5 eV that cross-section has risen further, to 39. The sphere's plasmon needs ε₁ near −3.5 and a small ε₂.", "From 4.05 eV to 4.21 eV, ε₁ is negative for one polarisation and positive for another. But to count as hyperbolic it has to be larger in size than ε₂ in both, and no such range is 0.05 eV wide. Within that stretch it comes nearest at 4.13 eV, where ε is 0.90 + 20i along a, −0.85 + 18i along b and 0.61 + 20i along c."]}, "run_times": {"this_property": ["r²SCAN single point with independent-particle optics (12 atoms, 320 k-points, 160-point k-mesh for the optics, 205 bands, k·p interpolation between the k-points): 5.5 min on 4 vCPUs (Intel Xeon)."]}}